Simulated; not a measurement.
{"formula": "Y4ZrN5", "space_group": "I4/m", "property": "orbital make-up of the electronic states", "method": {"name": "r²SCAN, with Löwdin's projections of the states", "program": "our DFT code", "known_error": "In our tests on 61 crystals, our DFT code and VASP agreed within 0.05 eV on a centre and 1 point on a share nine times in ten, but another choice of orbitals often changes a share by 10 to 60% of itself, and typically moves a centre by 0.1 eV, or by 0.3 for an early metal's d and 0.7 for a metal's p."}, "notes": ["Our DFT code projects the states on free atoms' orbitals, made orthogonal by Löwdin's method, and our own script averages over energy, so counts and shares are approximate.", "A shell's centre is the mean energy of the middle 80% of its filled states, over all its element's atoms, and its marks are the means around their 10% and 90% points. Its count includes its share of the bonds, so a formally empty shell has one too.", "What a shell has below the lowest energy that is counted, as in the 2s bands of N, O and F, is left out, so its count can be short.", "Energies are from the Fermi level, and states are counted down to −12 eV. A shell may have gaps between its marks, so its centre is a mean and needn't be a level. Weight in a distant band can pull a mark far out, and the centre too.", "Densities of states are of both spins, and are converged to about 5%, except beside narrow peaks and in dips. Those at the Fermi level are averaged over about 0.1 eV, so beside a steep edge they take in its tail.", "The rest of the states lies in shells that aren't named, such as most elements' outer s, or in no orbital, as between the atoms. Most metals' empty p shells aren't projected on, so their neighbours' counts and shares take in part of that weight.", "The d shell of Y is wide enough to take in part of the neighbours' states, so its weight in the filled states and at the Fermi level can be too high."], "structure": {"cell": {"a": 7.617, "c": 4.824}, "sites": [["Y", "8h", 0.2008, 0.3996, 0], ["Zr", "2a", 0, 0, 0], ["N", "2b", 0, 0, 0.5], ["N", "8h", 0.0953, 0.7132, 0]], "relaxed_in": "r²SCAN", "starting_structure": "a calculated one from the Alexandria database"}, "values": {"filled_shells": {"Y 4d": {"electrons_per_atom": 1.5, "centre_eV": -3.68, "lower_mark_eV": -5.1, "upper_mark_eV": -1.6}, "Zr 4d": {"electrons_per_atom": 2.2, "centre_eV": -3.99, "lower_mark_eV": -5.1, "upper_mark_eV": -1.9}, "N 2p": {"electrons_per_atom": 4.2, "centre_eV": -3.69, "lower_mark_eV": -5.0, "upper_mark_eV": -2.6}}, "states_at_the_fermi_level_per_eV_per_atom": 0.15, "mean_states_per_eV_per_atom_in_ranges_from_the_fermi_level": {"−1.5 to 0 eV": 0.067, "−0.3 to 0 eV": 0.13, "0 to 0.3 eV": 0.16, "0 to 1.5 eV": 0.24}, "shares_at_the_fermi_level_percent": {"Y 4d": 58, "Zr 4d": 22, "N 2p": 18, "the rest": 2}, "states_at_the_fermi_level_per_eV_per_atom_of_its_element": {"Y 4d": 0.21, "Zr 4d": 0.32, "N 2p": 0.053}}, "ground_state": {"method": "r²SCAN", "program": "our DFT code", "energy_above_hull_meV_per_atom": 9, "magnetic_order": "none"}, "notes_on_the_results": {"notes": ["Within 1.5 eV of the Fermi level the density of states, per eV and atom and averaged over about 0.1 eV, is highest (0.35) at the upper end of that range. Unaveraged, it is under 0.002, as in a gap or a very light band, from about −1.83 to −1.28 eV."]}, "run_times": {"this_property": ["Our DFT code, r²SCAN single point with density of states (10 atoms, 9×9×9 k-mesh, 16×16×16 k-mesh for the density of states): 24 s on 16 vCPUs (AMD EPYC)."]}}